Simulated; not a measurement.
{"formula": "Co7O2(AsO6)(AsO4)", "space_group": "Imma", "property": "orbital make-up of the electronic states", "method": {"name": "r²SCAN+U (U = 2.3 eV on Co), with Löwdin's projections of the states", "program": "our DFT code", "known_error": "In our tests on eleven compounds of Cr to Ni, VASP's U, which acts on other orbitals than our DFT code's, gave the d states 1 to 9 points more of the valence edge, in one made the lowest empty state another band's, and moved the d states' centre up by up to 0.4 eV and the anion's p down by up to 0.6 in the five where those were compared, while another choice of orbitals often changes a share by 10 to 60% of itself."}, "notes": ["Our DFT code projects the states on free atoms' orbitals, made orthogonal by Löwdin's method, and our own script averages over energy, so counts and shares are approximate.", "A shell's centre is the mean energy of the middle 80% of its filled states, over all its element's atoms, and its marks are the means around their 10% and 90% points. Its count includes its share of the bonds, so a formally empty shell has one too.", "What a shell has below the lowest energy that is counted, as in the 2s bands of N, O and F, is left out, so its count can be short.", "Energies are from the valence-band top, and states are counted down to −12 eV, or −17 for As 4s. A shell may have gaps between its marks, so its centre is a mean and needn't be a level. Weight in a distant band can pull a mark far out, and the centre too.", "The U lowers the filled states of the shell that it acts on and raises the empty ones, so these figures depend on its size.", "The shares of the highest filled and the lowest empty state are means over any states that are degenerate with them. Those within 0.3 eV can differ, since a flatter band nearby can outweigh that state.", "The remaining notes are on the crystal's structure and ground state.", "In our tests on oxides, the gap in r²SCAN with a U missed measured ones by 0.5 eV on average, and was about as often too wide as too narrow.", "r²SCAN+U can choose the wrong magnetic order, or give one to a crystal that really has none."], "caution": "Some of these results are doubtful; see the notes after them.", "values": {"filled_shells": {"Co 3d": {"electrons_per_atom": 7.2, "centre_eV": -2.85, "lower_mark_eV": -5.6, "upper_mark_eV": -0.6}, "As 4s": {"electrons_per_atom": 0.6, "centre_eV": -10.48, "lower_mark_eV": -10.7, "upper_mark_eV": -7.4}, "As 4p": {"electrons_per_atom": 1.2, "centre_eV": -6.74, "lower_mark_eV": -7.5, "upper_mark_eV": -3.6}, "O 2p": {"electrons_per_atom": 5.1, "centre_eV": -4.06, "lower_mark_eV": -7.1, "upper_mark_eV": -1.2}}, "shares_within_0.3_eV_of_the_valence_band_top_percent": {"Co 3d": 54, "O 2p": 43, "the rest": 2}, "shares_within_0.3_eV_of_the_conduction_band_bottom_percent": {"As 4s": 16, "O 2p": 14, "Co 3d": 9, "the rest": 61}, "shares_of_the_highest_filled_state_percent": {"Co 3d": 54, "O 2p": 44, "the rest": 2}, "shares_of_the_lowest_empty_state_percent": {"As 4s": 16, "O 2p": 11, "Co 3d": 6, "the rest": 67}}, "structure": {"cell": {"a": 5.841, "b": 18.123, "c": 8.5}, "sites": [["Co", "4c", 0.25, 0.25, 0.25], ["Co", "8g", 0.25, 0.0888, 0.25], ["Co", "8h", 0, 0.0718, 0.6284], ["Co", "8h", 0, 0.1643, 0.9784], ["As", "4a", 0, 0, 0], ["As", "4e", 0, 0.25, 0.621], ["O", "8h", 0, 0.0084, 0.2167], ["O", "8h", 0, 0.1692, 0.2189], ["O", "8h", 0, 0.1726, 0.7331], ["O", "8i", 0.2412, 0.25, 0.5085], ["O", "16j", 0.2182, 0.074, 0.9958]], "relaxed_in": "r²SCAN+U (U = 2.3 eV on Co)", "starting_structure": "a calculated one from the Materials Project"}, "ground_state": {"method": "r²SCAN+U", "program": "our DFT code", "energy_above_hull_meV_per_atom": 0, "magnetic_order": "antiferromagnetic"}, "notes_on_the_results": {"notes": ["The rest of the states lies in shells that aren't named, such as most elements' outer s, or in no orbital, as between the atoms. At the conduction-band bottom it is so large that the named shells are a poor description. Most metals' empty p shells aren't projected on, so their neighbours' counts and shares take in part of that weight.", "The remaining notes are on the crystal's structure and ground state.", "The electrons with a U may settle in several states, and this is the lowest that a search found in this cell."]}, "run_times": {"this_property": ["Our DFT code, r²SCAN+U single point with density of states (42 atoms, 5×5×5 k-mesh, 10×10×10 k-mesh for the density of states, spin-polarised): 22 min on 16 vCPUs (AMD EPYC)."]}}